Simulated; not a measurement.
{"formula": "C3H4KN7O", "space_group": "P2_1", "property": "effective masses", "method": {"name": "r²SCAN+rVV10 without spin–orbit coupling or phonons, as the bare bands' conductivity masses, averaged over each edge's carriers at 300 K", "program": "The DFT code and BoltzTraP2 26.3.1"}, "notes": ["The layers lie in the ab plane.", "A carrier's mass is the harmonic mean over directions.", "The distance to the next band is the least at one k-point, among the states within 0.1 eV of the edge.", "A density-of-states mass gives the effective density of states at 300 K, and can lie under the conductivity mass where a band isn't parabolic.", "Values are capped at 50 mₑ. A heavier mass is only rough, and the interpolation's noise can make it far too light.", "Coordinates of k are in the reciprocal axes of the conventional cell.", "The remaining notes are on the crystal's structure and ground state.", "The gap in r²SCAN+rVV10 is typically 20 to 30% too narrow, by our tests."], "caution": "Some of these results are doubtful; see the notes after them.", "values": {"electron_mass_mₑ": 6.3, "electron_masses_by_direction_mₑ": {"at 21° from [10−1]": 5.3, "along b": 6.2, "at 19° from [101]": 8.1}, "electron_mass_within_layers_mₑ": 6.2, "electron_density_of_states_mass_mₑ": 5.2, "effective_density_of_conduction_states_at_300_K_per_cm3": 2.9e+20, "conduction_bottom_at": "zone-boundary point k = (0.5, 0, 0)", "distance_to_the_next_conduction_band_eV": 0.0, "hole_mass_mₑ": 7.0, "hole_masses_by_direction_mₑ": {"at 10° from [101]": 3.9, "at 30° from [10−1]": 6.2, "along b": "over 50"}, "hole_mass_within_layers_mₑ": 10, "hole_density_of_states_mass_mₑ": 8.1, "effective_density_of_valence_states_at_300_K_per_cm3": 5.8e+20, "valence_top_at": "zone-boundary point k = (0.5, 0, −0.5)", "distance_to_the_next_valence_band_eV": 0.0}, "structure": {"cell": {"a": 3.61, "b": 12.369, "c": 7.589, "beta": 94.21}, "sites": [["K", "2a", 0.0134, 0, 0.165], ["C", "2a", 0.2068, 0.7942, 0.8429], ["C", "2a", 0.3597, 0.142, 0.8106], ["C", "2a", 0.3934, 0.7506, 0.0027], ["O", "2a", 0.4762, 0.5459, 0.5735], ["N", "2a", 0.038, 0.3092, 0.4167], ["N", "2a", 0.0788, 0.4017, 0.3354], ["N", "2a", 0.0725, 0.895, 0.8292], ["N", "2a", 0.1398, 0.739, 0.6923], ["N", "2a", 0.3669, 0.2399, 0.738], ["N", "2a", 0.4906, 0.6449, 0.024], ["N", "2a", 0.4778, 0.8116, 0.1445], ["H", "2a", 0.2544, 0.2661, 0.6133], ["H", "2a", 0.2491, 0.0714, 0.7418], ["H", "2a", 0.3308, 0.5062, 0.4805], ["H", "2a", 0.3495, 0.6145, 0.5917]], "relaxed_in": "r²SCAN+rVV10", "starting_structure": "a measured one from the Crystallography Open Database"}, "ground_state": {"method": "r²SCAN+rVV10", "program": "dft", "energy_above_hull_meV_per_atom": 187, "magnetic_order": "none"}, "notes_on_the_results": {"notes": ["Holes, whose edge lies at the zone-boundary point k = (0.5, 0, −0.5): 3.86 mₑ at 10° from [101], 6.18 at 30° from [10−1] and 96 along b, with a harmonic mean of 6.95. Within the layers the mass runs from 5.31 mₑ along a to 96 along b, with a harmonic mean of 10.1, or 9.60 with the heavier counted as 50. Their density-of-states mass, with all bands and valleys, is 8.12 mₑ. At the edge's own wavevector, the next band lies 0.02 eV lower. Among the states within 0.1 eV of the edge, that vertical distance falls to zero."], "on_the_method": {"known_error": "We have no test on bands as narrow as its electrons' and holes', whose masses depend strongly on the functional, and whose real carriers often hop as small polarons."}}, "run_times": {"this_property": ["r²SCAN+rVV10 single point with band energies, 5 runs (32 atoms, 30 k-points): from 12 s (bands at 42 k-points) to 50 s (bands at 320 k-points) on 16 vCPUs (AMD EPYC), summing to 2.9 min.", "BoltzTraP2, band interpolation and Boltzmann transport (32 atoms, 4 bands, 309 irreducible k-points): 6 s on 4 vCPUs (Intel Xeon).", "Together these used 46 vCPU-minutes."]}}